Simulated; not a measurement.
{"formula": "CaFe3Si4O12", "space_group": "C2", "property": "altermagnetism and spin splitting", "method": {"name": "r²SCAN+U (U = 2.5 eV on Fe)", "program": "dft", "known_error": "Its classing of a given order agreed with a second analysis for all 137 antiferromagnets in our tests, so it is as sure as the calculated order and structure."}, "notes": ["In the calculated order, spins are parallel out to 3.25 Å, and opposed in all of the Fe2–Fe3 pairs at 5.06 Å and in none of the Fe1–Fe1 pairs at 5.25 Å. An element's sites are numbered as they come in the structure. The real crystal's pattern can be another.", "The remaining notes are on the crystal's structure and ground state.", "In our tests on oxides, the gap in r²SCAN with a U missed measured ones by 0.5 eV on average, and was about as often too wide as too narrow.", "r²SCAN+U can choose the wrong magnetic order, or give one to a crystal that really has none."], "values": {"is_altermagnet": false, "largest_spin_moment_within_a_sphere_μB": 3.51}, "structure": {"cell": {"a": 9.795, "b": 9.069, "c": 5.246, "beta": 106.13}, "sites": [["Ca", "2a", 0, 0.0016, 0], ["Fe", "2a", 0, 0.6129, 0], ["Fe", "2b", 0, 0.4415, 0.5], ["Fe", "2b", 0, 0.7994, 0.5], ["Si", "4c", 0.2042, 0.2898, 1.0015], ["Si", "4c", 0.2087, 0.1099, 0.51], ["O", "4c", 0.1185, 0.4378, 0.8825], ["O", "4c", 0.1195, 0.615, 0.4034], ["O", "4c", 0.1249, 0.7958, 0.9086], ["O", "4c", 0.138, 0.954, 0.4193], ["O", "4c", 0.1473, 0.221, 0.2477], ["O", "4c", 0.1507, 0.1669, 0.7597]], "relaxed_in": "r²SCAN+U (U = 2.5 eV on Fe)", "starting_structure": "a calculated one from the Materials Project"}, "ground_state": {"method": "r²SCAN+U", "program": "dft", "energy_above_hull_meV_per_atom": 7, "magnetic_order": "antiferromagnetic"}, "notes_on_the_results": {"notes": ["It isn't an altermagnet, since a translation takes one spin's atoms to the other's, which makes the two spins' bands the same at every k-point. None of the orders that were searched is one."]}}